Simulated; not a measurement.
{"what": "Modifying a surface, as before an etch: O replaced by 2 Cl, on a rearranged form of bare anatase TiO₂(001)", "coverage": "7 exchanges in the cell, which is 5.5 per nm², or 7/9 for each (1×1) cell of the unreconstructed face", "series": "The coverage changes, through 1, 2, 4, 7 and 9 in the cell.", "method": "Plane-wave PAW DFT in our DFT code, with a smooth cutoff centred on 570 eV, a Γ-centred 2×2 mesh, a dipole correction, and Gaussian smearing of 0.02 eV, extrapolated to zero. Slabs and gases were relaxed in r²SCAN+rVV10. RPBE, rev-vdW-DF2 and HSE06 are single points on the r²SCAN+rVV10 structures and lattice, and of those only rev-vdW-DF2 has dispersion. The cell keeps the untreated lattice, so a modified layer can be strained. Energies have no zero-point, thermal or spin–orbit terms, and none is a barrier. Each slab's energy had a search for lower electronic states, spin-polarised ones included (a lighter one in HSE06). Each gas is the lowest of a few shapes, in each functional's own lowest spin, which needn't be the measured ground state.", "starting_surface": "Ti₃₆O₇₂, over 128.3 Å². The slab was cut from the bulk crystal, with 4 trilayers, of which the lowest 2 are held. Its back is bare and relaxed. This slab is the plain cut, which leaves out any reconstruction of the real clean face. An adsorbate can open its strained Ti–O–Ti bridges. All that, and any count in its name, describes the surface as it was first made. A further search with nothing added, on learned potentials and then in DFT, found a rearranged form, which is the start here. Its energy against the first, in eV a cell, is -0.79 in r²SCAN+rVV10, -2.06 in RPBE and -0.95 in rev-vdW-DF2. Back bonds broken: 8 Ti–O. New ones: 3 Ti–O. Atoms other than H, N, O, S and halogens that lie over 1.2 Å from the first places that they best match: 2 Ti (up to 2.6 Å). Its top, from which heights count, lies 1.7 Å above the first form's. A real surface needn't have this form.", "search": "Basin hopping with short anneals, on the learned potentials PET-MAD-XS and PET-MAD-S (1.6), which have no spin, tried 12,063 structures, with the added atoms on the surface, in its bonds and beneath it. From the lowest, 400 more were tried on another learned potential. The lowest from a search that began on the surface as it was first made was a start and a candidate too. The lowest structures at a neighbouring coverage (after a further search) and with other added elements were also tried here, first on a learned potential. The surface's own atoms could move, but none was added or lost beyond the exchange, which fixes only the net composition. A structure didn't count if a molecule had come off, if two like added atoms had bonded, if one lay among the held atoms, or if it stood over 6 Å above the starting top. DFT calculated 21 of them and relaxed 16, with PET-MAD-S choosing the optimiser's steps. The lowest in this cell needn't be the real surface's form, nor one that it can reach.", "known_errors": "This surface's values haven't been checked against measurements. On elemental metals, r²SCAN+rVV10 overbound 14 measured adatoms by a mean 12% of their bonds (0.41 eV), and RPBE erred by 5%. Against nine measured enthalpies of reactions among main-group gases, the bare electronic energies were off by a mean 2% (0.16 eV) in r²SCAN+rVV10, 8% in RPBE, 5% in rev-vdW-DF2 and 2% in HSE06. Against four of tungsten's fluorides, which also lack spin–orbit coupling, r²SCAN+rVV10 overbound by a mean 7% (0.9 eV). Removal energies haven't been checked against measurements, and aren't etch rates. They can jump by several eV between coverages, with how well the hole heals. Of about 1,600 whose remaining atoms another calculation also reached, a fifth were over 10% lower with the rest in its lowest known form. RPBE's removal energies can be far below the others'. In one test each on Si, TiN and HfO₂, relaxing the slabs in RPBE at its own volume raised them by 1, 5 and 19% (up to 0.65 eV), which closed under a fifth of that difference. A second search, twice as hard and from another seed, ended over 0.05 eV a cell above or below the first in 3 of 78 plain overlayers, and in 33 of 76 rebuilt layers. Those 33 differed by a median 3% of the mean reaction energy (0.04 eV), and four by over 10%. On the same structures and one k-point, VASP differed from our DFT code by a mean 0.7% in both 173 reaction energies (0.01 eV) and 100 removal energies (0.03 eV). Lower structures can still have been missed. A rebuilt layer's shift of levels depends on the structure that its search ended in, which all the methods share. In 76 such layers a second search moved it by a mean 22% (0.24 eV) in r²SCAN+rVV10, and by up to 2 eV, with a change of sign. It moved 78 plain overlayers' shifts by a mean 4%, and seven of those by 0.05 to 0.5 eV.", "lowest_structure_in_r²SCAN+rVV10": "Back bonds broken in the cell, besides those of the atoms that were exchanged: 1. Added atoms that lie beneath a neighbour: 3. Atoms other than H, N, O, S and halogens that lie over 1.2 Å from the starting places that they best match: 3 Ti (up to 5.8 Å; 2 lifted by over 1.5 Å, and at most 3.5). New bonds among the surface's own atoms: 1 Ti–O.", "reaction_energies_eV (negative is downhill)": [{"reaction": "O(surface) + 2 HCl(g) → 2 Cl(surface) + H₂O(g)", "mean_from_the_starting_surface": {"r²SCAN+rVV10": -1.05, "RPBE": -0.6, "rev-vdW-DF2": -0.93, "HSE06": -0.85}, "methods_on_its_sign": "they agree", "mean_from_4_to_7_in_the_cell": {"r²SCAN+rVV10": -0.27, "RPBE": -0.49, "rev-vdW-DF2": -0.35, "HSE06": -0.32}}, {"reaction": "O(surface) + Cl₂(g) → 2 Cl(surface) + 1/2 O₂(g)", "mean_from_the_starting_surface": {"r²SCAN+rVV10": -0.48, "RPBE": -0.05, "rev-vdW-DF2": -0.23, "HSE06": -0.19}, "methods_on_its_sign": "they agree"}], "taking_off_an_atom": {"about": "The energy to take one atom of the surface into the gas, alone or with ligands from within 5 Å. PET-MAD-S ranked up to 12 unlike atoms that have enough within that reach, mostly with only their own and the nearest others, and DFT relaxed what the easiest of those left behind. That had no further search, so each value is an upper bound on its reaction's energy in this cell. A lone atom was taken from a modified site. Bonds and moves are net changes, since a like atom can drop into the hole. Only these products were tried.", "from_this_surface": [{"leaves_as": "TiCl₄(g)", "its_unpaired_electrons_in_r²SCAN+rVV10": 0, "energy_eV": {"r²SCAN+rVV10": 0.79, "RPBE": -0.11, "rev-vdW-DF2": 0.69, "HSE06": 0.23}, "methods_on_the_sign": "they disagree, though the two with dispersion agree", "bonds_cut": {"Ti–O": 1, "Ti–Cl": 1}, "net_bonds_gained_by_the_rest": {"Ti–O": 1}, "its_ligands": "It had 3 of its 4 ligands, and took 1 from other atoms.", "atoms_tried": 3, "largest_move_of_the_rest_Å": 3.24}]}, "the_modified_layer": {"about": "All in r²SCAN+rVV10, as means over each group. For the surface's own atoms, two numbers are the values before and after the modification. Bonds are judged by distance. A back bond joins two of the starting surface's atoms, other than H and terminal groups, and counts as broken once it's 25% longer or another atom has gone into it. ICOHP (more negative for a stronger covalent bond, and not a bond energy) and the bond order ICOBI come from our DFT code's own, still provisional projection, and compare only between bonds of the same elements. Bader's charges are left out where their basins are in doubt. Löwdin's depend on the projection, and show only trends.", "added_atoms": [{"atoms": "11 Cl, bonded to 1 Ti", "height_over_those_Å": 1.29, "Bader_charge_e": -0.53, "Löwdin_charge_e": -0.26, "Cl–Ti": {"length_Å": 2.2, "range_Å": [2.18, 2.26], "ICOHP_eV": -4.85, "ICOBI": 1.03}}, {"atoms": "2 Cl, bonded to 2 Ti, with at least one of those over 0.6 Å above it", "height_over_those_Å": 0.4, "Bader_charge_e": -0.63, "Löwdin_charge_e": -0.34, "Cl–Ti": {"length_Å": 2.461, "ICOHP_eV": -2.65, "ICOBI": 0.46}}, {"atoms": "1 Cl, bonded to 1 Ti, with at least one of those over 0.6 Å above it", "height_over_those_Å": -0.71, "Bader_charge_e": -0.54, "Löwdin_charge_e": -0.28, "Cl–Ti": {"length_Å": 2.191, "ICOHP_eV": -4.83, "ICOBI": 1.04}}], "lowest_and_highest_added_atom_over_the_starting_top_Å": [-3.18, 4.43], "mean_distance_to_the_nearest_like_added_atom_Å": {"Cl": 3.35}, "the_surface's_atoms": [{"atoms": "7 Ti, bonded to 1 Cl of the added atoms", "rise_Å": 0.0, "Bader_charge_e": [2.32, 2.27], "change_of_Löwdin_charge_e": -0.08, "back_bonds_an_atom": {"before": 5.1, "kept": 4.1, "broken": 0.1, "lost_in_the_exchange": 0.9}, "kept_back_bonds": {"to": "O", "length_Å": [1.921, 1.906], "ICOHP_eV": [-4.58, -4.73], "ICOBI": [0.685, 0.717]}}, {"atoms": "1 lifted Ti, bonded to 2 Cl of the added atoms", "rise_Å": 2.79, "Bader_charge_e": [2.25, 2.18], "change_of_Löwdin_charge_e": -0.17, "back_bonds_an_atom": {"before": 4.0, "kept": 1.0, "lost_in_the_exchange": 3.0, "new": {"O": 1.0}}, "kept_back_bonds": {"to": "O", "length_Å": [1.812, 1.798], "ICOHP_eV": [-6.56, -6.12], "ICOBI": [1.199, 0.982]}}, {"atoms": "1 lifted Ti, bonded to 3 Cl of the added atoms", "rise_Å": 3.48, "Bader_charge_e": [2.26, 2.1], "change_of_Löwdin_charge_e": -0.25, "back_bonds_an_atom": {"before": 4.0, "kept": 1.0, "lost_in_the_exchange": 3.0}, "kept_back_bonds": {"to": "O", "length_Å": [1.814, 1.779], "ICOHP_eV": [-6.2, -6.39], "ICOBI": [1.017, 1.046]}}, {"atoms": "1 Ti, bonded to 4 Cl of the added atoms", "rise_Å": 0.69, "Bader_charge_e": [2.26, 2.13], "change_of_Löwdin_charge_e": -0.27, "back_bonds_an_atom": {"before": 4.0, "kept": 1.0, "lost_in_the_exchange": 3.0}, "kept_back_bonds": {"to": "O", "length_Å": [1.821, 1.77], "ICOHP_eV": [-6.08, -6.73], "ICOBI": [0.992, 1.151]}}], "broken_back_bonds_in_the_cell": 1}, "levels_eV": {"about": "The edges are the highest filled and lowest empty levels on the mesh, from the vacuum over the top face. The whole slab's are often states of its untreated back, so the upper half's take only levels with a third or more of their weight above about the starting slab's middle, and can jump by 1 eV or more as a level crosses that share. They are a thin slab's, which may be surface states, and aren't the bulk's ionisation energy or electron affinity.", "edges": {"r²SCAN+rVV10": {"before": {"whole_slab": [-7.1, -4.71], "upper_half": [-7.31, -4.43]}, "after": {"whole_slab": [-8.06, -6.19], "upper_half": [-8.06, -6.19]}}, "HSE06": {"before": {"whole_slab": [-7.83, -4.29], "upper_half": [-8.03, -4.0]}, "after": {"whole_slab": [-8.65, -5.85], "upper_half": [-8.65, -5.85]}}}, "rise_of_the_vacuum_level_over_the_held_atoms'_potential": {"r²SCAN+rVV10": 1.47, "RPBE": 1.45, "rev-vdW-DF2": 1.31, "HSE06": 1.55}}, "other_structures": {"others_that_r²SCAN+rVV10_relaxed_to_within_0.01_to_0.2_eV_a_cell": 6, "some_with_other_sites_or_bonds (which needn't be the next lowest)": [{"r²SCAN+rVV10_energy_above_this_one_eV_a_cell": 0.44, "added_atoms": "14 Cl bonded to 1 Ti. Broken bonds of the surface's own: 0."}]}, "structure": {"about": "Relaxed in r²SCAN+rVV10, in Cartesian Å, and without its 54 deepest atoms.", "cell": [[11.325, 0.0, 0.0], [0.0, 11.325, 0.0], [0.0, 0.0, 28.0]], "added": ["Cl 1.15 1.13 16.28", "Cl 4.91 2.84 14.10", "Cl 2.17 10.15 13.74", "Cl 10.36 0.54 13.43", "Cl 2.44 5.22 12.97", "Cl 6.01 6.17 12.83", "Cl 9.25 6.15 12.82", "Cl 7.62 2.90 11.49", "Cl 0.09 8.21 11.32", "Cl 3.74 8.13 11.28", "Cl 0.03 3.36 11.07", "Cl 6.07 5.45 9.74", "Cl 9.31 5.75 9.68", "Cl 3.35 5.61 8.67"], "others": ["Ti 1.10 0.68 14.15", "O 1.95 1.98 13.27", "Ti 3.20 3.17 12.77", "Ti 7.62 6.45 11.36", "O 3.70 2.80 11.09", "O 7.56 8.15 10.88", "O 3.79 11.29 10.26", "O 0.01 0.01 10.26", "O 7.52 11.23 10.21", "Ti 3.77 1.67 9.69", "Ti 7.54 1.60 9.69", "Ti 0.00 9.64 9.67", "Ti 3.76 9.60 9.66", "Ti 7.55 9.50 9.64", "Ti 11.32 1.69 9.62", "O 5.66 1.83 9.26", "O 9.44 9.45 9.24", "O 9.42 1.78 9.24", "O 5.65 9.42 9.23", "O 1.88 9.49 9.23", "O 1.89 1.79 9.23", "O 7.53 1.86 7.71", "O 7.54 9.32 7.70", "O 11.32 9.43 7.70", "O 11.31 5.59 7.70", "O 3.77 1.84 7.69", "O 11.31 1.84 7.69", "O 3.76 9.41 7.69", "O 7.59 5.67 7.30", "Ti 5.65 1.86 7.28", "Ti 5.64 9.38 7.28", "Ti 9.41 1.86 7.28", "Ti 9.45 9.39 7.28", "Ti 5.89 5.63 7.27", "Ti 1.90 1.85 7.27", "Ti 1.88 9.40 7.27", "Ti 9.48 5.63 7.26", "Ti 1.64 5.62 7.19", "O 5.55 7.49 6.88", "O 5.59 3.76 6.88", "O 5.67 11.28 6.87", "O 9.45 3.73 6.86", "O 9.40 11.28 6.86", "O 9.51 7.52 6.85", "O 1.88 11.29 6.85", "O 1.85 7.51 6.85", "O 1.87 3.73 6.84"]}, "run_times": ["r²SCAN+rVV10 relaxation of the starting surface in our DFT code, with other functionals' single points, 2 runs (108 atoms): 575 to 1,186 s each on 16 vCPUs (AMD EPYC, AMD EPYC 9755).", "r²SCAN+rVV10 relaxations of a gas in our DFT code, with other functionals' single points, 5 runs (2 to 5 atoms): 93 to 800 s each on 8 vCPUs (AMD EPYC).", "relaxations with the treatment undone, on the learned potential PET-MAD-S (1.6): 127 s on 16 vCPUs (Intel Xeon 6975P-C).", "HSE06 single points in our DFT code, from r²SCAN+rVV10's states, 2 runs (108 to 115 atoms): 47 to 102 s each on one H100.", "basin hopping on the learned potentials PET-MAD-XS and PET-MAD-S (1.6), 3 runs (115 atoms): 3,609 to 4,386 s each on 16 vCPUs (AMD EPYC).", "random changes to structures, with no calculation, 2 runs: 7 to 8 s each on 4 vCPUs (Intel Xeon).", "relaxations with a learned potential, and not DFT, 6 runs (115 atoms): 1 to 44 s each on one shared H100.", "r²SCAN+rVV10 relaxations of a coverage's candidates in our DFT code, with other functionals' single points (115 atoms): 5,248 s on 16 vCPUs (Intel Xeon 6975P-C).", "r²SCAN+rVV10 relaxations of the surfaces that products leave behind, in our DFT code, with other functionals' single points (110 atoms): 1,009 s on 16 vCPUs (AMD EPYC 9755)."]}